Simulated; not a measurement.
{"formula": "BaSr6Ca6", "space_group": "P6/mmm", "property": "magnetic moments under pressure", "method": {"name": "r²SCAN, from cells of slightly less and more volume with the shape and atoms relaxed, at 0 K", "program": "dft", "known_error": "In our tests of r²SCAN on three strongly magnetic metals, the net moment's fall with pressure was within 12% of the measured one in two of them, but three times too small in YFe₂, and in 29 crystals whose d ln m/d ln V was 1 or more, another meta-GGA found no magnetic order in half, and typically differed by a factor of two in the rest."}, "caution": "Some of these results are doubtful; see the notes after them.", "values": {"log_moment_slope_with_log_volume": -0.05, "hydrostatic_bulk_modulus_GPa": 13.2}, "structure": {"cell": {"a": 7.66, "c": 13.669}, "sites": [["Ba", "1a", 0, 0, 0], ["Sr", "2c", "1/3", "2/3", 0], ["Sr", "2d", "1/3", "2/3", 0.5], ["Sr", "2e", 0, 0, 0.3503], ["Ca", "6i", 0.5, 0, 0.2413]], "relaxed_in": "r²SCAN", "starting_structure": "a calculated one from the Alexandria database"}, "ground_state": {"method": "r²SCAN", "program": "dft", "energy_above_hull_meV_per_atom": 67, "magnetic_order": "antiferromagnetic"}, "notes_on_the_results": {"notes": ["With 2% less and more volume (steps of 0.02 in ln V), and the shape and atoms relaxed, in the same magnetic order, the pressure changes by +0.27 and −0.26 GPa, which is a bulk modulus of 13.2 GPa. Each 1% of volume changes a by 0.32% and c by 0.37%.", "The integral of the spin density's size, which is 0.48 μB per atom, changes by +0.11% when squeezed and by −0.11% when stretched, so d ln m/d ln V is −0.05.", "Its elastic constants didn't settle whether the structure is mechanically stable, and these results are for it with its symmetry kept.", "The remaining notes are on the crystal's structure and ground state.", "DFT often gives a metal weak moments that the real one lacks, so this one's may not be real.", "In its magnetic order, a distortion strains the crystal by up to 0.5% and shifts atoms by up to 0.02 Å, which is averaged out in the structure that is given."]}, "run_times": {"this_property": ["r²SCAN relaxation in a fixed cell, 6 runs (26 atoms, 64 k-points, spin-polarised): from 3.1 min to 6.8 min (both of those: 3 steps) on 16 vCPUs, summing to 28 min."]}}